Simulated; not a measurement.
{"material": "amorphous SiO₂/largely crystalline HfO₂ with an oxide layer of 75% Al and 25% Ca", "family": "dipole layers between amorphous silica and largely crystalline hafnia", "design": {"dopant": "Ca", "codopant": "Al", "share": 75}, "added_cations_1e14_per_cm2": {"Al": 5.44, "Ca": 1.81}, "method": "Learned potentials made this structure. NEP89 quenched the two films, and PET-MAD relaxed them, and then, with every mass set to 25 u, melted the middle of the stack at 5000 K, held it at 3200 K for 4.5 ps, cooled it to 1400 K in 9 ps and then to 100 K, and relaxed it. r²SCAN at 500 eV (PAW, Γ point, dipole correction) then relaxed it for up to 12 steps, towards 0.12 eV/Å. Atoms tagged 0 stayed where the potentials put them, and those tagged 2 moved as one body. The undoped stacks' and crystalline oxides' values were calculated beforehand in the DFT code, with the same PAW files. A threshold shift is the vacuum step of a blank, which is the same stack with a layer of HfO₂, less this stack's.", "check_against_measurements": "This method missed its check: for six elements, differences between mean shifts were 0.32 V off, where 0.25 was allowed and predicting no change gives 0.44. That supports a large change's direction, and not its size. The other quantities are unchecked. Measured with Al alone, in other stacks: +40 mV for each 10¹⁴/cm² (Suarez-Segovia et al., IEEE Electron Device Letters), and +0.12 V for 0.56 nm of its oxide (Zheng et al., IEEE Transactions on Electron Devices, 2022). No measured shift was compared for Ca.", "limits": "There is no silicon channel, gate metal or fixed charge, and the layer was put at the interface by hand. The potentials have no explicit long-range electrostatics. PET-MAD's energies favour large dipoles more than r²SCAN's do, so it probably exaggerates differences between layers. The slab's free faces can set its gap. The melt's height is fixed by an assumed volume for each oxide, which the added thickness mostly repeats.", "note": "This is one small glass. Its step scatters from glass to glass by 0.6 to 1.2 V, depending on the layer, so only the mean of many is a prediction. A state's shares are as the DFT code divides it among the atoms, and another division would give other shares.", "zero_of_the_shifts": "The blank only adds HfO₂ to HfO₂, which should shift nothing, yet its vacuum step lies 0.26 ± 0.05 V from that of the stack with no layer, for an unknown cause. So the zero of these shifts is unsure by about that much, and those from the blank were mostly more negative than the measured ones. This layer's mean shift is negative from the blank and positive from the stack with no layer, so the calculation doesn't show which way it moves a threshold.", "threshold_shift_of_all_cells_V": {"mean": -0.211, "standard_error": 0.076, "cells": 126, "mean_from_the_stack_with_no_layer": 0.06}, "r2SCAN": {"vacuum_step_hafnia_less_silica_eV": -1.231, "slab_gap_eV": 4.491, "highest_filled_state_shares": {"O": 0.95, "Si": 0.0, "Hf": 0.04, "Al": 0.0, "Ca": 0.0}, "lowest_empty_state_shares": {"O": 0.42, "Si": 0.0, "Hf": 0.55, "Al": 0.0, "Ca": 0.03}, "threshold_shift_V": -0.377, "largest_force_left_eV_per_angstrom": 0.073, "dopants": {"Al": {"effective_coordination_number": 4.46, "oxygen_bond_angstrom": 1.813, "share_of_its_oxygens_on_Si": 0.48, "share_of_its_oxygens_on_Hf": 0.57}, "Ca": {"effective_coordination_number": 4.97, "oxygen_bond_angstrom": 2.39, "share_of_its_oxygens_on_Si": 0.2, "share_of_its_oxygens_on_Hf": 1.0}}, "Si_O_Si_bridges": 41, "oxygens_on_one_Si": 14, "O_O_bonds": 0}, "structure_from_the_learned_potentials": {"cell_angstrom": [10.5, 10.5, 28.0], "elements": "O O O Si O Si O Si O O O Si Si O Si O Si O O Si O O O Si Si O O O Si Si O Si O Si O Si O Si O Si O O Si O Si O O O O Si O O O O O O O O O O Si O Si O Si O O O O O Si O Hf Hf O Hf O O O O O O Hf O Hf Hf O Hf O Hf O O O O O Hf Hf Hf O O Hf O Hf O O O O Hf Hf O O O Hf O O O Hf O O Hf O O O Hf O O O O O O Hf O Hf O O O Hf O O Hf O O Hf O O Al O Ca Al O Al Ca O Al Al O O O O O Al O O", "tags": "1110100110100011111010010000001110010101011001001011010100111100100011102221121221221211112211121112121211212121221211222122212121112122121212211111111111111111111", "positions_angstrom": [[2.457, 6.004, 9.904], [4.438, 9.297, 11.746], [4.752, 0.498, 9.85], [3.048, 6.274, 8.422], [5.538, 5.796, 9.862], [3.704, 4.766, 5.957], [3.866, 1.414, 7.467], [3.655, 10.441, 10.9], [10.483, 6.425, 14.502], [5.513, 8.206, 5.342], [6.429, 4.499, 11.952], [8.765, 9.824, 6.275], [5.03, 0.634, 8.284], [2.208, 0.648, 5.518], [1.667, 9.398, 13.927], [5.496, 6.949, 12.251], [5.633, 7.201, 9.004], [6.924, 9.069, 12.732], [8.414, 1.37, 9.807], [8.962, 6.721, 6.466], [8.065, 0.034, 14.76], [8.94, 5.704, 7.746], [10.147, 10.12, 5.43], [2.353, 5.092, 11.226], [7.987, 1.631, 8.262], [7.657, 6.452, 5.496], [0.04, 3.918, 8.903], [5.44, 9.821, 7.393], [5.764, 9.775, 5.786], [8.961, 4.293, 8.542], [2.512, 9.94, 9.871], [5.833, 8.454, 11.711], [1.225, 1.549, 8.991], [3.611, 1.467, 5.867], [2.461, 5.691, 5.354], [5.314, 5.547, 11.462], [8.666, 0.412, 7.465], [8.168, 4.119, 15.733], [1.766, 6.825, 7.601], [1.192, 10.404, 9.04], [6.324, 6.992, 7.54], [8.13, 4.3, 9.933], [2.747, 1.547, 13.416], [6.371, 1.542, 8.334], [6.106, 6.777, 5.934], [10.416, 2.245, 11.107], [8.414, 3.063, 7.612], [5.112, 5.533, 5.531], [3.252, 1.156, 11.927], [1.471, 6.856, 5.992], [6.247, 8.266, 10.096], [10.47, 9.772, 9.86], [4.819, 0.511, 5.19], [1.953, 3.624, 10.677], [8.879, 8.308, 6.871], [3.865, 2.309, 14.348], [3.632, 4.993, 7.578], [3.628, 3.132, 5.544], [1.38, 5.755, 12.394], [9.349, 3.721, 14.716], [8.998, 1.509, 11.295], [9.662, 8.052, 12.351], [1.202, 9.896, 5.937], [1.726, 8.403, 5.457], [7.975, 4.189, 11.562], [1.096, 9.805, 7.541], [4.09, 7.516, 8.62], [7.354, 10.024, 5.458], [8.089, 2.614, 12.096], [9.014, 5.215, 12.2], [0.788, 2.836, 9.88], [10.402, 6.494, 5.724], [4.02, 9.298, 22.376], [9.277, 9.293, 22.388], [5.167, 0.545, 22.81], [2.42, 9.242, 18.558], [2.566, 2.17, 17.216], [0.241, 2.293, 20.991], [9.9, 9.032, 17.082], [5.492, 5.796, 20.991], [5.163, 4.047, 22.805], [3.627, 7.438, 18.216], [4.016, 5.794, 22.375], [8.023, 2.293, 20.805], [0.735, 2.22, 18.244], [1.358, 0.545, 21.273], [6.76, 3.941, 19.139], [9.667, 7.177, 16.285], [1.506, 4.005, 19.109], [7.599, 5.815, 18.596], [0.244, 9.294, 20.992], [8.018, 5.796, 20.804], [1.285, 2.188, 13.532], [9.563, 3.268, 18.597], [3.689, 4.644, 17.775], [1.353, 7.543, 21.269], [5.414, 8.11, 17.663], [3.587, 3.6, 16.061], [6.68, 7.658, 19.203], [2.727, 0.549, 22.748], [9.7, 0.168, 15.986], [10.42, 7.539, 22.803], [2.27, 5.866, 18.529], [5.162, 7.545, 22.806], [7.127, 9.263, 17.123], [4.347, 9.931, 17.973], [7.981, 0.545, 22.766], [3.782, 0.476, 16.262], [4.017, 2.294, 22.378], [1.418, 0.522, 19.169], [2.766, 5.791, 20.786], [0.203, 1.89, 16.193], [1.354, 4.043, 21.27], [2.772, 9.305, 20.788], [4.964, 2.219, 16.71], [5.498, 9.298, 20.996], [7.907, 2.262, 18.576], [2.346, 8.03, 14.406], [2.723, 4.046, 22.744], [9.275, 2.29, 22.387], [0.238, 5.792, 20.987], [8.983, 7.252, 18.318], [7.978, 7.545, 22.761], [6.608, 4.045, 21.287], [10.42, 4.042, 22.805], [9.283, 0.682, 18.054], [2.77, 2.292, 20.787], [8.645, 5.348, 16.746], [2.724, 7.547, 22.738], [5.639, 7.767, 15.592], [8.377, 9.348, 18.644], [1.247, 6.449, 16.75], [9.272, 5.791, 22.386], [1.496, 9.504, 12.335], [7.977, 4.044, 22.761], [8.027, 9.302, 20.805], [1.998, 6.159, 14.874], [10.424, 0.542, 22.808], [1.339, 7.616, 19.198], [6.612, 0.546, 21.29], [5.413, 10.367, 15.286], [5.497, 2.295, 20.997], [6.607, 7.546, 21.288], [1.724, 4.134, 15.314], [6.993, 0.514, 19.205], [5.688, 5.985, 15.582], [8.322, 8.07, 14.928], [4.217, 2.727, 18.937], [0.45, 3.022, 14.821], [0.165, 9.681, 14.525], [10.163, 6.36, 12.751], [6.347, 1.857, 14.797], [6.067, 6.086, 17.346], [10.474, 9.412, 11.518], [8.59, 9.192, 13.398], [3.851, 4.962, 11.856], [4.016, 5.476, 15.184], [7.74, 2.746, 16.54], [9.199, 0.095, 12.135], [2.106, 9.879, 16.752], [6.78, 9.175, 15.311], [6.772, 4.662, 15.048], [2.696, 0.137, 14.333]]}, "structure_after_r2SCAN": {"cell_angstrom": [10.5, 10.5, 28.0], "elements": "O O O Si O Si O Si O O O Si Si O Si O Si O O Si O O O Si Si O O O Si Si O Si O Si O Si O Si O Si O O Si O Si O O O O Si O O O O O O O O O O Si O Si O Si O O O O O Si O Hf Hf O Hf O O O O O O Hf O Hf Hf O Hf O Hf O O O O O Hf Hf Hf O O Hf O Hf O O O O Hf Hf O O O Hf O O O Hf O O Hf O O O Hf O O O O O O Hf O Hf O O O Hf O O Hf O O Hf O O Al O Ca Al O Al Ca O Al Al O O O O O Al O O", "tags": "1110100110100011111010010000001110010101011001001011010100111100100011102221121221221211112211121112121211212121221211222122212121112122121212211111111111111111111", "positions_angstrom": [[2.429, 5.985, 9.881], [4.413, 9.212, 11.708], [4.763, 0.428, 9.839], [3.048, 6.274, 8.422], [5.506, 5.77, 9.825], [3.704, 4.766, 5.957], [3.866, 1.414, 7.467], [3.627, 10.316, 10.805], [10.379, 6.34, 14.296], [5.513, 8.206, 5.342], [6.347, 4.365, 11.859], [8.765, 9.824, 6.275], [5.03, 0.634, 8.284], [2.208, 0.648, 5.518], [1.602, 9.155, 13.671], [5.531, 6.861, 12.238], [5.632, 7.189, 9.0], [6.883, 9.02, 12.794], [8.39, 1.312, 9.787], [8.962, 6.721, 6.466], [8.18, -0.115, 14.685], [8.94, 5.704, 7.746], [10.147, 10.12, 5.43], [2.337, 5.046, 11.171], [7.987, 1.631, 8.262], [7.657, 6.452, 5.496], [0.04, 3.918, 8.903], [5.44, 9.821, 7.393], [5.764, 9.775, 5.786], [8.961, 4.293, 8.542], [2.529, 9.822, 9.737], [5.826, 8.388, 11.722], [1.255, 1.535, 8.988], [3.611, 1.467, 5.867], [2.461, 5.691, 5.354], [5.291, 5.482, 11.413], [8.666, 0.412, 7.465], [8.027, 4.037, 15.437], [1.766, 6.825, 7.601], [1.197, 10.396, 9.014], [6.324, 6.992, 7.54], [8.068, 4.226, 9.883], [2.555, 1.401, 13.205], [6.371, 1.542, 8.334], [6.106, 6.777, 5.934], [10.358, 2.248, 11.055], [8.414, 3.063, 7.612], [5.112, 5.533, 5.531], [3.075, 1.041, 11.727], [1.471, 6.856, 5.992], [6.268, 8.222, 10.114], [10.424, 9.804, 9.764], [4.819, 0.511, 5.19], [1.96, 3.57, 10.652], [8.879, 8.308, 6.871], [3.67, 2.142, 14.128], [3.632, 4.993, 7.578], [3.628, 3.132, 5.544], [1.313, 5.678, 12.307], [9.246, 3.655, 14.469], [8.986, 1.436, 11.26], [9.53, 7.925, 12.127], [1.202, 9.896, 5.937], [1.726, 8.403, 5.457], [7.896, 4.068, 11.5], [1.096, 9.805, 7.541], [4.09, 7.516, 8.62], [7.354, 10.024, 5.458], [8.02, 2.5, 12.056], [8.932, 5.102, 12.1], [0.776, 2.812, 9.856], [10.402, 6.494, 5.724], [3.804, 9.169, 22.032], [9.061, 9.164, 22.044], [4.951, 0.416, 22.466], [2.144, 9.134, 18.171], [2.479, 2.056, 16.955], [0.025, 2.164, 20.648], [9.817, 8.82, 16.951], [5.276, 5.668, 20.647], [4.947, 3.919, 22.461], [3.396, 7.354, 17.815], [3.8, 5.665, 22.032], [7.807, 2.164, 20.461], [0.624, 2.169, 18.005], [1.142, 0.416, 20.93], [6.541, 3.795, 18.796], [9.543, 6.996, 16.108], [1.322, 3.923, 18.785], [7.332, 5.686, 18.272], [0.028, 9.166, 20.649], [7.802, 5.668, 20.46], [1.079, 1.981, 13.365], [9.389, 3.105, 18.313], [3.567, 4.514, 17.518], [1.137, 7.415, 20.926], [5.208, 7.968, 17.253], [3.498, 3.506, 15.795], [6.377, 7.504, 18.862], [2.511, 0.421, 22.405], [9.942, -0.049, 15.848], [10.204, 7.41, 22.459], [2.144, 5.758, 18.229], [4.946, 7.416, 22.463], [6.904, 9.098, 16.809], [4.045, 9.796, 17.552], [7.765, 0.416, 22.423], [3.642, 0.416, 15.912], [3.801, 2.165, 22.034], [1.208, 0.394, 18.848], [2.55, 5.662, 20.443], [0.071, 1.854, 16.011], [1.138, 3.914, 20.927], [2.556, 9.177, 20.444], [4.865, 2.094, 16.385], [5.282, 9.169, 20.652], [7.735, 2.119, 18.222], [2.353, 7.883, 14.26], [2.507, 3.917, 22.4], [9.059, 2.162, 22.044], [0.022, 5.663, 20.644], [8.722, 7.113, 18.08], [7.762, 7.416, 22.417], [6.392, 3.916, 20.943], [10.204, 3.913, 22.462], [9.055, 0.507, 17.715], [2.554, 2.164, 20.443], [8.477, 5.213, 16.505], [2.508, 7.418, 22.395], [5.491, 7.667, 15.19], [8.142, 9.214, 18.315], [1.097, 6.263, 16.488], [9.056, 5.662, 22.043], [1.453, 9.202, 12.081], [7.761, 3.915, 22.417], [7.811, 9.174, 20.462], [1.873, 6.003, 14.6], [10.208, 0.413, 22.464], [1.143, 7.489, 18.866], [6.396, 0.417, 20.947], [5.316, 10.281, 14.993], [5.281, 2.166, 20.653], [6.391, 7.417, 20.944], [1.629, 3.991, 15.044], [6.742, 0.407, 18.862], [5.573, 5.9, 15.164], [8.25, 7.884, 14.761], [4.141, 2.55, 18.606], [0.307, 2.921, 14.616], [0.049, 9.361, 14.198], [10.056, 6.274, 12.58], [6.369, 1.673, 14.524], [5.873, 5.973, 16.941], [10.377, 9.274, 11.357], [8.689, 9.09, 13.375], [3.818, 4.944, 11.817], [3.901, 5.344, 14.868], [7.56, 2.689, 16.232], [9.201, 0.009, 12.048], [1.672, 9.936, 16.403], [6.687, 9.05, 14.962], [6.683, 4.598, 14.687], [2.549, -0.042, 14.055]]}, "run_times": ["melt and quench of 2 cells with the learned potential PET-MAD, 64 runs (163 atoms): 1,989 to 5,285 s each on 4 vCPUs (AMD EPYC, Intel Xeon).", "r²SCAN relaxation, 127 runs (163 atoms): 100 to 832 s each on 16 vCPUs (AMD EPYC, Intel Xeon).", "HSE06 single point, 4 runs (163 atoms): 403 to 799 s each on 16 vCPUs (AMD EPYC, Intel Xeon)."]}